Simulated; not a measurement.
{"formula": "BaNiAuSn2", "space_group": "P4/nmm", "property": "electric field gradients and quadrupole couplings", "method": {"name": "r²SCAN", "program": "our DFT code", "known_error": "These runs use's own PAW data, which differ from the ground state's."}, "notes": ["The gradients are for atoms at rest. Vzz is the tensor's principal value of largest size. A coupling is the size of eQVzz/h, for the isotope's tabulated quadrupole moment Q (Stone, IAEA, INDC(NDS)-0833, 2021). A site's number counts its element's sites in the structure's order.", "Spin–orbit coupling is left out, which can move the gradients at and beside Au and Sn. In our tests it moved some heavy elements' by next to nothing, and Bi's in Bi₂Se₃ by over half."], "caution": "Some of these results are doubtful; see the notes after them.", "structure": {"origin_choice": 2, "cell": {"a": 4.744, "c": 10.603}, "sites": [["Ba", "2c", 0.25, 0.25, 0.2476], ["Ni", "2c", 0.25, 0.25, 0.6108], ["Au", "2a", 0.75, 0.25, 0], ["Sn", "2b", 0.75, 0.25, 0.5], ["Sn", "2c", 0.25, 0.25, 0.8546]], "relaxed_in": "r²SCAN", "starting_structure": "a calculated one from the Open Quantum Materials Database"}, "values": {"sites": {"Ba": {"Vzz_1e21_V_per_m2": 1.48, "asymmetry": 0.0, "isotope": "137Ba", "quadrupole_coupling_size_MHz": 8.47, "highest_NQR_line_MHz": 4.23}, "Ni": {"Vzz_1e21_V_per_m2": -2.06, "asymmetry": 0.0, "isotope": "61Ni", "quadrupole_coupling_size_MHz": 8.09, "highest_NQR_line_MHz": 4.04}, "Au": {"Vzz_1e21_V_per_m2": -3.5, "asymmetry": 0.0, "Vzz_axis": "along c", "isotope": "197Au", "quadrupole_coupling_size_MHz": 46.3, "highest_NQR_line_MHz": 23.2}, "Sn1": {"Vzz_1e21_V_per_m2": -9.46, "asymmetry": 0.0}, "Sn2": {"Vzz_1e21_V_per_m2": -1.28, "asymmetry": 0.0}}}, "ground_state": {"method": "r²SCAN", "program": "our DFT code", "energy_above_hull_meV_per_atom": 70, "magnetic_order": "none"}, "notes_on_the_results": {"notes": ["By Löwdin's projections in our DFT code, Au's d orbitals hold 9.66 electrons, and dxy + dx²−y² − (dxz + dyz)/2 − dz² is +0.02, with z along the axis of Vzz. These counts move charge from anions to cations, so they compare only between sites with like neighbours, and to about 0.03 electron. A positive imbalance makes Vzz more positive, but uneven p orbitals, which aren't counted, often outweigh it.", "The gradient at Au is less sure than the known error says. Those of linear gold(I) were 11 to 38% too small, and those of square-planar gold(III) up to 1.9 mm/s off, most of all where the measured one is near zero.", "The gradient at Ni is less sure than the known error says. In our repeats of gradients over 0.3 × 10²¹ V/m² that passed our other checks, our DFT code's and VASP's sizes differed by over a quarter at 17 of 48 sites of Ni, against 4% of the sites of most other elements.", "At Ba, Ni, Sn1 and Sn2, a coarser mesh of k-points may change the gradient by up to a quarter, or by 0.04 × 10²¹ V/m² where it is small."]}, "run_times": {"this_property": ["Our DFT code, r²SCAN single point with electric field gradients (10 atoms, 1,620 k-points): 2.1 min on 4 vCPUs (Intel Xeon).", "Our DFT code, r²SCAN single point with electric field gradients on a coarser k-mesh as a check (10 atoms, 768 k-points): 79 s on 4 vCPUs (Intel Xeon).", "Our DFT code, r²SCAN single point (10 atoms, 384 k-points): 36 s on 4 vCPUs (AMD EPYC).", "Together these used 16 vCPU-minutes."]}}